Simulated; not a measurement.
{"formula": "BaPt(SO4)2", "space_group": "C2/m", "property": "relaxed structure and formation energy", "method": {"name": "r²SCAN", "program": "dft", "known_error": "On oxides and halides in our tests, it missed measured formation enthalpies by 0.07 eV per atom and volumes by 1% on average. Its competing phases and elements may have used any of our builds. Put on one zero, their energies agreed within 0.13 meV per atom in nine of ten, but about one magnetic run in fifty ended in another state."}, "notes": ["A learned potential took the relaxation's first steps, and DFT finished it. No distortion of lower symmetry was looked for, except any that an order of spins or orbitals brings, so the crystal may be unstable against one.", "The values with spin–orbit coupling rest on a further run, with no atom moved. All the others leave it out.", "The hull is built from a list of measured and predicted phases of these elements, in the same method. Most of those were relaxed by a learned potential and then loosely by DFT, which in a few left the potential's cell as it was.", "In our tests the cohesive energies of 22 transition metals missed by 0.4 eV per atom on average, and a compound carries its elements' errors in proportion.", "A label such as O1 counts that element's sites, in the structure's order.", "The formation energy is relative to bcc Ba, fcc Pt, orthorhombic S₈ and O₂ molecules.", "Our list of phases has no other structure of this formula, so none was compared.", "In our tests on compounds of Rh, Ir, Pd, Pt or Au with oxygen or a halogen, the gap in r²SCAN was typically 30 to 50% narrower than HSE06's, which may itself be too wide."], "values": {"formation_energy_eV_per_atom": -1.689, "energy_above_hull_meV_per_atom": 30, "cohesive_energy_eV_per_atom": 4.72, "band_gap_eV": 2.28, "gap_is_direct": true, "least_direct_gap_eV": 2.28, "density_g_per_cm3": 4.57, "volume_Å3_per_atom": 15.89, "magnetic_order": "none", "formation_energy_with_spin_orbit_eV_per_atom": -1.687, "band_gap_with_spin_orbit_eV": 2.22, "least_direct_gap_with_spin_orbit_eV": 2.22, "dimensions_of_bonding": 3, "is_polar": false, "nearest_neighbours_Å": {"S–O": 1.44, "Pt–O": 2.02, "Ba–O": 2.71}, "neighbours": {"Ba": "10 O (2 at 2.71, 4 at 2.88 and 4 at 2.96 Å)", "Pt": "4 O at 2.02 Å [PtO₄ square, angles 81 to 99°]", "S": "4 O (1 at 1.44, 1 at 1.47 and 2 at 1.52 Å)", "O1": "1 S at 1.44 Å and 1 Ba at 2.71 Å", "O2": "1 S at 1.47 Å and 2 Ba at 2.96 Å", "O3": "1 S at 1.52 Å, 1 Pt at 2.02 Å (S–O–Pt 127°) and 1 Ba at 2.88 Å"}, "lowest_mixture_of_other_formulas": [{"formula": "BaSO4", "space_group": "Pnma", "share_of_atoms": 0.5, "formation_energy_eV_per_atom": -2.453, "structure_is_from": "the Materials Project"}, {"formula": "PtSO4", "space_group": "P4_2/m", "share_of_atoms": 0.5, "formation_energy_eV_per_atom": -0.985, "structure_is_from": "OQMD"}], "energy_above_that_mixture_meV_per_atom": 30}, "structure": {"cell": {"a": 10.57, "b": 5.048, "c": 8.212, "beta": 119.53}, "sites": [["Ba", "2a", 0, 0, 0], ["Pt", "2c", 0, 0, 0.5], ["S", "4i", 0.406, 0, 0.23], ["O", "4i", 0.2853, 0, 0.2657], ["O", "4i", 0.3672, 0, 0.032], ["O", "8j", 0.0027, 0.2592, 0.3145]], "relaxed_in": "r²SCAN", "before_relaxation": {"source": "a calculated one from the Alexandria database", "space_group": "C2/m", "cell": {"a": 10.937, "b": 5.086, "c": 8.422, "beta": 120.01}, "sites": [["Ba", "2a", 0, 0, 0], ["Pt", "2c", 0, 0, 0.5], ["S", "4i", 0.4067, 0, 0.2285], ["O", "4i", 0.2842, 0, 0.2526], ["O", "4i", 0.3766, 0, 0.0369], ["O", "8j", 0.0006, 0.2582, 0.3154]]}}, "notes_on_the_results": {"notes": ["Through its 10 O, Ba shares edges with 2 Ba, 2 Pt and 4 S, and corners with 2 S. Through its 4 O, Pt shares edges with 2 Ba, and corners with 4 S. Through its 4 O, S shares edges with 2 Ba, and corners with 1 Ba and 2 Pt.", "No moments survive from a start with parallel spins.", "The band gap is direct, at a point near k = (0.17, 0.5, −0.5). The valence bands are as high at the zone-boundary point k = (0.5, 0.5, −0.5), to within 0.01 eV. Here k is in the reciprocal axes of the conventional cell."]}, "run_times": {"relaxation_and_ground_state": ["The learned potential PET-MAD, first guess at the structure, which DFT may not use (12 atoms): 13 s on 4 vCPUs (AMD EPYC).", "r²SCAN single point, 3 runs (12 atoms): from 9 s (30 k-points) to 21 s (200 k-points) on 4 vCPUs (AMD EPYC), summing to 47 s.", "r²SCAN relaxation (12 atoms, 60 k-points, 8 steps): 14 s on 16 vCPUs (AMD EPYC).", "r²SCAN single point with band energies (12 atoms, 60 k-points, bands at 107 k-points): 9 s on 16 vCPUs (AMD EPYC).", "r²SCAN single point with band energies (12 atoms, 60 k-points, bands at 23 k-points): 16 s on 4 vCPUs (AMD EPYC).", "r²SCAN+SOC single point with band energies (12 atoms, 30 k-points, bands at 13 k-points): 7 s on 16 vCPUs (AMD EPYC).", "Together these used 13 vCPU-minutes."]}}